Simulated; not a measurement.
{"series": "Capture at the levels of S_O in rutile SnO₂", "what_changes": "the charge", "about": "These values are gathered from the members' own records, and the series may have further members that aren't given here. A pair of members is compared in the methods that have both. The methods disagree on it if two put it in opposite orders, each by more than any stated margin, and it's otherwise too close to tell if one is within that margin. Signs are counted likewise. A percentage is null where the mean size is within the margin. Agreement between methods doesn't show that they're right.", "quantities": [{"quantity": "the level above the valence band, in eV", "methods_and_checks": ["DFT, in supercells of 120 to 224 sites, with the screened hybrid HSE06, r²SCAN with 1/ε∞ of exact exchange (DD-r²SCAN), the middle-range hybrid HISS and plain r²SCAN. Each has its own band edges and its own curves, along the line between the two charges' minima. A small v is a vacancy. HSE06's levels passed their lab check, missing 55 measured ones, mostly in Si, Ge and GaN, by 0.13 eV on average (10% of the gap), while HISS's and r²SCAN's failed it. HSE06's differences within a host missed by 0.14 eV, nearly their own mean size, its only three in oxides were about 0.4 eV too shallow, and no gate oxide or silicon nitride was checked."], "members": [{"member": "(+2/+1)", "note": "+2 is never the stable charge. +1 is never the stable charge. Its own record has further notes.", "HSE06": 1.19, "DD-r²SCAN": 1.53, "HISS": 1.77, "r²SCAN": 0.03}, {"member": "(+1/0)", "note": "+1 is never the stable charge.", "HSE06": 1.07, "DD-r²SCAN": 1.65, "HISS": 1.68, "r²SCAN": 0.35}], "agreement": {"margin": 0.03, "all methods": {"on_each_member's_sign": {"disagree": 0}, "on_each_pair's_order": {"agree": 0}}, "DD-r²SCAN against HSE06": {"on_each_member's_sign": {"disagree": 0}, "on_each_pair's_order": {"agree": 0}, "mean_difference": 0.46, "mean_absolute_difference_as_percent_of_the_mean_size": 40.7, "mean_absolute_difference_in_changes_between_members_as_percent_of_their_mean_size": 200.0}, "HISS against HSE06": {"on_each_member's_sign": {"disagree": 0}, "on_each_pair's_order": {"disagree": 0}, "mean_difference": 0.595, "mean_absolute_difference_as_percent_of_the_mean_size": 52.7, "mean_absolute_difference_in_changes_between_members_as_percent_of_their_mean_size": 25.0}, "r²SCAN against HSE06": {"on_each_member's_sign": {"disagree": 0}, "on_each_pair's_order": {"agree": 0}, "mean_absolute_difference_as_percent_of_the_mean_size": 83.2, "mean_absolute_difference_in_changes_between_members_as_percent_of_their_mean_size": 366.7}}}, {"quantity": "the mean of the two charges' relaxation energies, in eV", "methods_and_checks": ["DFT, in supercells of 120 to 224 sites, with the screened hybrid HSE06, r²SCAN with 1/ε∞ of exact exchange (DD-r²SCAN), the middle-range hybrid HISS and plain r²SCAN. Each has its own band edges and its own curves, along the line between the two charges' minima. A small v is a vacancy. These missed their lab check: 20 in HSE06, mostly in GaN, were too large by 0.17 eV on average (53% of their mean), as an offset and not a factor, though changes within a host were good to 28%."], "members": [{"member": "(+2/+1)", "note": "+2 is never the stable charge. +1 is never the stable charge. Its own record has further notes. HSE06's, DD-r²SCAN's, HISS's and r²SCAN's rest on an extended curve. In r²SCAN the relaxation energy of S_O(+2) is from a calculated point that the curves leave out, where the carrier has partly spread.", "HSE06": 2.44, "DD-r²SCAN": 2.71, "HISS": 3.02}, {"member": "(+1/0)", "note": "+1 is never the stable charge. r²SCAN's rests on an extended curve.", "HSE06": 0.85, "DD-r²SCAN": 0.89, "r²SCAN": 0.71}]}, {"quantity": "the classical barrier to capturing an electron, in eV, where the level is in the gap and the curves give one under 2.5", "methods_and_checks": ["DFT, in supercells of 120 to 224 sites, with the screened hybrid HSE06, r²SCAN with 1/ε∞ of exact exchange (DD-r²SCAN), the middle-range hybrid HISS and plain r²SCAN. Each has its own band edges and its own curves, along the line between the two charges' minima. A small v is a vacancy. These missed their lab check: half of 16 in HSE06 were 0.12 to 2.3 eV where the measured activation energy is under 0.09, so a high one doesn't show that the real capture is slow."], "members": [{"member": "(+2/+1)", "note": "+2 is never the stable charge. +1 is never the stable charge. Its own record has further notes. DD-r²SCAN's, HISS's and r²SCAN's rest on an extended curve.", "DD-r²SCAN": 0.09}, {"member": "(+1/0)", "note": "+1 is never the stable charge."}]}, {"quantity": "the classical barrier to capturing a hole, in eV, where the level is in the gap and the curves give one under 2.5", "methods_and_checks": ["DFT, in supercells of 120 to 224 sites, with the screened hybrid HSE06, r²SCAN with 1/ε∞ of exact exchange (DD-r²SCAN), the middle-range hybrid HISS and plain r²SCAN. Each has its own band edges and its own curves, along the line between the two charges' minima. A small v is a vacancy. These missed their lab check: half of 16 in HSE06 were 0.12 to 2.3 eV where the measured activation energy is under 0.09, so a high one doesn't show that the real capture is slow."], "members": [{"member": "(+2/+1)", "note": "+2 is never the stable charge. +1 is never the stable charge. Its own record has further notes. r²SCAN's rests on an extended curve."}, {"member": "(+1/0)", "note": "+1 is never the stable charge. r²SCAN's rests on an extended curve.", "HSE06": 0.02, "r²SCAN": 0.04}]}]}